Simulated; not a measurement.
{"formula": "Sr2ScZrAs4", "space_group": "P2/m", "property": "orbital make-up of the electronic states", "method": {"name": "r²SCAN+rVV10, with Löwdin's projections of the states", "program": "our DFT code", "known_error": "In our tests on 61 crystals, our DFT code and VASP agreed within 0.05 eV on a centre and 1 point on a share nine times in ten, but another choice of orbitals often changes a share by 10 to 60% of itself, and typically moves a centre by 0.1 eV, or by 0.3 for an early metal's d and 0.7 for a metal's p."}, "notes": ["Our DFT code projects the states on free atoms' orbitals, made orthogonal by Löwdin's method, and our own script averages over energy, so counts and shares are approximate.", "A shell's centre is the mean energy of the middle 80% of its filled states, over all its element's atoms, and its marks are the means around their 10% and 90% points. Its count includes its share of the bonds, so a formally empty shell has one too.", "Energies are from the Fermi level, and states are counted down to −17 eV. A shell may have gaps between its marks, so its centre is a mean and needn't be a level. Weight in a distant band can pull a mark far out, and the centre too.", "Densities of states are of both spins, and are converged to about 5%, except beside narrow peaks and in dips. Those at the Fermi level are averaged over about 0.1 eV, so beside a steep edge they take in its tail.", "The rest of the states lies in shells that aren't named, such as most elements' outer s, or in no orbital, as between the atoms. Most metals' empty p shells aren't projected on, so their neighbours' counts and shares take in part of that weight.", "The empty d shell of Sr is projected on for the shares, and not for the counts.", "The d shells of Sr and Sc are wide enough to take in part of the neighbours' states, so their weight in the filled states and at the Fermi level can be too high."], "structure": {"cell": {"a": 7.023, "b": 4.04, "c": 7.401, "beta": 108.3}, "sites": [["Sr", "1a", 0, 0, 0], ["Sr", "1e", 0.5, 0.5, 0], ["Sc", "1f", 0, 0.5, 0.5], ["Zr", "1g", 0.5, 0, 0.5], ["As", "2m", 0.2388, 0, 0.7104], ["As", "2n", 0.2645, 0.5, 0.2884]], "relaxed_in": "r²SCAN+rVV10", "starting_structure": "a calculated one from the Alexandria database"}, "values": {"filled_shells": {"Sc 3d": {"electrons_per_atom": 1.7, "centre_eV": null, "lower_mark_eV": null, "upper_mark_eV": -0.6}, "Zr 4d": {"electrons_per_atom": 2.7, "centre_eV": null, "lower_mark_eV": null, "upper_mark_eV": -0.9}, "As 4s": {"electrons_per_atom": 1.7, "centre_eV": -9.77, "lower_mark_eV": -10.3, "upper_mark_eV": -8.8}, "As 4p": {"electrons_per_atom": 4.3, "centre_eV": -1.67, "lower_mark_eV": -3.0, "upper_mark_eV": -0.4}}, "states_at_the_fermi_level_per_eV_per_atom": 0.32, "mean_states_per_eV_per_atom_in_ranges_from_the_fermi_level": {"−1.5 to 0 eV": 0.86, "−0.3 to 0 eV": 0.47, "0 to 0.3 eV": 0.25, "0 to 1.5 eV": 0.16}, "shares_at_the_fermi_level_percent": {"As 4p": 72, "Sr 4d": 13, "Zr 4d": 6, "Sc 3d": 6, "As 4s": 1, "the rest": 3}, "states_at_the_fermi_level_per_eV_per_atom_of_its_element": {"Sr 4d": 0.16, "Sc 3d": 0.15, "Zr 4d": 0.16, "As 4s": 0.005, "As 4p": 0.46}}, "ground_state": {"method": "r²SCAN+rVV10", "program": "our DFT code", "energy_above_hull_meV_per_atom": 60, "magnetic_order": "none"}, "notes_on_the_results": {"notes": ["Part of Sc 3d lies far down, among the s bands, which pull its lower mark down to −6.6 eV, and can pull its centre too, which comes out at −1.59 eV, so neither is given as a value.", "Part of Zr 4d lies far down, among the s bands, which pull its lower mark down to −7.2 eV, and can pull its centre too, which comes out at −2.21 eV, so neither is given as a value.", "Within 1.5 eV of the Fermi level the density of states, per eV and atom and averaged over about 0.1 eV, is highest (1.15) at −1.15 eV. It stays above half of that from −2.03 to −0.23 eV, which reaches beyond those 1.5 eV. Within 1.5 eV of the Fermi level it is lowest (0.055) at +0.75 eV."]}, "run_times": {"this_property": ["Our DFT code, r²SCAN+rVV10 single point with density of states, 2 runs (8 atoms, 270 k-points, 1,600-point k-mesh for the density of states): 37 to 43 s each on 16 vCPUs.", "Of these, the runs added for the analysis of the shells (methods run: r²SCAN+rVV10) used 9.9 vCPU-minutes.", "Of these, the runs added for the analysis of the Fermi level (methods run: r²SCAN+rVV10) used 11 vCPU-minutes.", "A calculation may also rest on runs that weren't added for it."]}}